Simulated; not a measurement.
{"formula": "LaPd5", "space_group": "Cmmm", "property": "orbital make-up of the electronic states", "method": {"name": "r²SCAN, with Löwdin's projections of the states", "program": "our DFT code", "known_error": "In our tests on 61 crystals, our DFT code and VASP agreed within 0.05 eV on a centre and 1 point on a share nine times in ten, but another choice of orbitals often changes a share by 10 to 60% of itself, and typically moves a centre by 0.1 eV, or by 0.3 for an early metal's d and 0.7 for a metal's p."}, "notes": ["Our DFT code projects the states on free atoms' orbitals, made orthogonal by Löwdin's method, and our own script averages over energy, so counts and shares are approximate.", "A shell's centre is the mean energy of the middle 80% of its filled states, over all its element's atoms, and its marks are the means around their 10% and 90% points. Its count includes its share of the bonds, so a formally empty shell has one too.", "Energies are from the Fermi level, and states are counted down to −12 eV, or −17 for La 5d. A shell may have gaps between its marks, so its centre is a mean and needn't be a level. Weight in a distant band can pull a mark far out, and the centre too.", "Densities of states are of both spins, and are converged to about 5%, except beside narrow peaks and in dips. Those at the Fermi level are averaged over about 0.1 eV, so beside a steep edge they take in its tail.", "The rest of the states lies in shells that aren't named, such as most elements' outer s, or in no orbital, as between the atoms. Most metals' empty p shells aren't projected on, so their neighbours' counts and shares take in part of that weight.", "The d shell of La is wide enough to take in part of the neighbours' states, so its weight in the filled states and at the Fermi level can be too high.", "The f shell of La is empty in the free atom, so its count is mixed in from other states, and its weight in the filled states and at the Fermi level depends much on the projection."], "caution": "The crystal's structure or ground state is in some doubt; see the notes after the results.", "values": {"filled_shells": {"La 5d": {"electrons_per_atom": 2.1, "centre_eV": -2.86, "lower_mark_eV": -4.4, "upper_mark_eV": -0.9}, "La 4f": {"electrons_per_atom": 0.3, "centre_eV": -2.12, "lower_mark_eV": -3.7, "upper_mark_eV": -0.7}, "Pd 4d": {"electrons_per_atom": 9.3, "centre_eV": -2.35, "lower_mark_eV": -4.0, "upper_mark_eV": -0.7}}, "states_at_the_fermi_level_per_eV_per_atom": 0.38, "mean_states_per_eV_per_atom_in_ranges_from_the_fermi_level": {"−1.5 to 0 eV": 1.64, "−0.3 to 0 eV": 0.76, "0 to 0.3 eV": 0.27, "0 to 1.5 eV": 0.3}, "shares_at_the_fermi_level_percent": {"Pd 4d": 65, "La 5d": 9, "La 4f": 1, "the rest": 25}, "states_at_the_fermi_level_per_eV_per_atom_of_its_element": {"La 5d": 0.21, "La 4f": 0.016, "Pd 4d": 0.29}}, "structure": {"cell": {"a": 4.202, "b": 11.949, "c": 4.147}, "sites": [["La", "2a", 0, 0, 0], ["Pd", "2c", 0.5, 0, 0.5], ["Pd", "4i", 0, 0.3272, 0], ["Pd", "4j", 0, 0.1736, 0.5]], "relaxed_in": "r²SCAN", "starting_structure": "a calculated one from the Alexandria database"}, "ground_state": {"method": "r²SCAN", "program": "our DFT code", "energy_above_hull_meV_per_atom": 61, "magnetic_order": "none"}, "notes_on_the_results": {"notes": ["Within 1.5 eV of the Fermi level the density of states, per eV and atom and averaged over about 0.1 eV, is highest (2.36) at the lower end of that range. Within 1.5 eV of the Fermi level it is lowest (0.23) at +0.35 eV.", "The remaining notes are on the crystal's structure and ground state.", "The crystal lies 61 meV per atom above another structure of this formula, a measured one (COD 1522597) in space group P6/mmm."]}, "run_times": {"this_property": ["Our DFT code, r²SCAN single point with density of states (6 atoms, 9×9×9 k-mesh, 4,624-point k-mesh for the density of states): 28 s on 16 vCPUs (Intel Xeon)."]}}